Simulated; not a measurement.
{"formula": "TiTa2P", "space_group": "Cmcm", "property": "optical response and colour of a metal", "method": {"name": "r²SCAN", "program": "dft", "known_error": "In our tests on 21 metals, its reflectance near 633 nm missed the measured one by 4 percentage points in the median, but by 19 to 28 in copper, TiN and AuAl₂, and in an earlier test by 38 in VN."}, "notes": ["The spectrum is that of independent particles, without local fields or spin–orbit coupling. The free electrons' damping isn't calculated, but taken as 0.1 eV. The transitions between bands are smeared by 0.1 eV, and their lifetimes, which would smooth peaks and dips, are left out.", "A reflectance is a flat surface's at normal incidence, and the colour is that of its mirror reflection in daylight. They and ε are means over polarisations. The film is free-standing and has that mean ε, and the sunlight is AM1.5G. The sphere is far smaller than the wavelength, and a value for a range is a mean over photon energy.", "The lowest plasmon is taken as the first energy at which ε₁ rises through zero with an ε₂ under 2, or under 5 if that zero is sharp. The strongest peak of energy loss can lie far higher. Over 8 eV ε₁ often grazes zero, so the plasmon can be many eV wide, and another zero could have counted. Its energy hasn't been tested against measurement."], "values": {"unscreened_plasma_energy_of_free_electrons_eV": 3.77, "least_unscreened_plasma_energy_over_polarisations_eV": 3.71, "polarisation_of_plasmon_and_onset": "none, as they are those of the mean ε", "lowest_plasmon_eV": 20.87, "interband_onset_eV": null, "reflectance_percent": {"450 nm": 50, "550 nm": 52, "633 nm": 54, "650 nm": 54}, "permittivity_at_633_nm": {"ε1": 2.8, "ε2": 23}, "interband_ε2": {"0.5 eV": 37, "0.75 eV": 39, "1 eV": 37, "1.25 eV": 33, "1.5 eV": 29, "2 eV": 22, "3 eV": 18, "5 eV": 11}, "colour_CIELAB": {"L*": 77, "a*": 0, "b*": 2, "C*": 2}, "sunlight_absorbed_by_an_opaque_piece_percent": 44, "daylight_through_a_10_nm_film_percent": 21, "width_of_hyperbolic_range_eV": 0.0, "absorption_of_a_small_sphere_in_water_um2_per_um3": {"400 to 700 nm": 12, "700 to 1350 nm": 4.2}, "mean_interband_ε2_from_800_to_2500_nm": 35}, "structure": {"cell": {"a": 3.412, "b": 9.615, "c": 7.901}, "sites": [["Ti", "4c", 0, 0.0437, 0.25], ["Ta", "8f", 0, 0.3572, 0.0541], ["P", "4c", 0, 0.7516, 0.25]], "relaxed_in": "r²SCAN", "starting_structure": "a calculated one from the Alexandria database"}, "ground_state": {"method": "r²SCAN", "program": "dft", "energy_above_hull_meV_per_atom": 44, "magnetic_order": "none"}, "notes_on_the_results": {"notes": ["The free electrons' plasma energy is 3.77 eV (3.8 along a, 3.7 along b and 3.8 along c). The mean ε₁ first rises through zero at 0.57 eV, but with an ε₂ of 45 that is too damped to count as a plasmon. The lowest zero that is sharp, or has little loss, is the plasmon at 20.87 eV.", "The mean ε₂ of the transitions between bands is already over 1 at 0.3 eV, the lowest energy that is looked at, so no onset is given. A clear window, in which it stays under 1 just above the plasmon, is looked for only where the plasmon lies under 5 eV.", "At 633 nm, depending on the polarisation, it reflects 54% along a, 58% along b and 49% along c, a contrast of 10 points by the unrounded values.", "The absorption of a small sphere of it in water has no strong, clear peak between 0.5 and 5 eV, but rises to 47 μm² per μm³ by 5 eV. The sphere's plasmon needs ε₁ near −3.5 and a small ε₂.", "From 3.76 eV to 4.66 eV, ε₁ is negative for one polarisation and positive for another, and that is the widest of several such stretches. But to count as hyperbolic it has to be larger in size than ε₂ in both, and no such range is 0.05 eV wide. Within that stretch it comes nearest at 4.09 eV, where ε is 2.2 + 13i along a, −2.6 + 14i along b and 0.82 + 13i along c."]}, "run_times": {"this_property": ["r²SCAN single point with independent-particle optics (8 atoms, 432 k-points, 216-point k-mesh for the optics, 114 bands, k·p interpolation between the k-points): 79 s on 4 vCPUs (AMD EPYC)."]}}